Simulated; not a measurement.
{"material": "amorphous Zr₄₇Al₃₁Hf₁₁Y₁₁ oxynitride with 45% N", "nominal_atomic_percent": {"Al": 12.6, "Hf": 4.47, "N": 26.72, "O": 32.65, "Y": 4.47, "Zr": 19.1}, "how_its_cells_were_made": "The learned potential PET-MAD-S 1.6 cooled 6 melts of about 100 atoms (starting temperature 3600 to 4300 K) at 79 to 95 K/ps, with its pressure corrected to DFT's, to 45% of their starting temperature, and then to 300 K in a few ps. VASP, in r²SCAN+rVV10 without spin, then relaxed each glass's atoms and volume at 0 K. Springs kept the hot anions from pairing. So fast a quench leaves more disorder than a real glass has, and the composition may really crystallise or unmix.", "cells": 6, "density": {"method": "The volume that VASP's r²SCAN+rVV10 gave after the learned potential's quench.", "known_error": "It was 4% from the measured density (root mean square) in 45 oxide glasses and dense films.", "g_per_cm3": 5.49}, "thermal_conductivity": {"method": "Calculated by the harmonic theory of Allen and Feldman, in r²SCAN+rVV10 without spin, by our plane-wave PAW DFT code. That relaxed each cell's atoms again at its volume, to 0.003 eV/Å, and found its force constants by perturbation theory, at 500 eV and Γ. They were interpolated to 4×4×4 wavevectors, with the long-ranged forces of the Born charges. A mode's diffusivity sums its couplings to the others by the heat flux, and we gave that sum's delta function a Gaussian's standard deviation of 1.2 to 1.3 meV, which is four spacings of the lower half of the modes. The modes have Bose–Einstein statistics, and the structure is frozen at every temperature. Anharmonicity, the long free paths of sound waves, any electrons' heat and a film's interfaces are left out.", "known_error": "It usually reads low, and it failed its check on films. For about 55 bulk oxide glasses at room temperature, it gave a median 0.8 of the measured value, and 0.65 to 1.1 for eight in ten. About a quarter of those were measured as diffusivities, which we multiplied by our own heat capacities. For 19 oxide and nitride films the median was 0.8 too, but that range was 0.5 to 1.6, and it predicted the changes between one laboratory's films no better than assuming none. In–Zn and In–Ga–Zn oxides read 0.45 to 0.75, and no oxide of Hf or Zr could be checked. Other temperatures are nearly unchecked, and the cold values can be much lower still, as Si₃N₄'s was at 100 K.", "numerical_tests": "In tests on three to fourteen oxide cells each, other k-points, a higher cutoff or HSE06 moved the value at 300 K by under 2%. Twice the atoms moved Al₂O₃'s by 2%, and SiO₂'s by −1 ± 8%. VASP's force constants, with our own sum, agreed within 3% in two cells.", "cautions": ["Some of these results are doubtful; see the notes after them."], "at_300_k_w_per_m_k": 0.923, "its_standard_error_over_the_cells": 0.01, "by_cell_at_300_k_w_per_m_k": {"1": 0.927, "2": 0.919, "3": 0.864, "4": 0.929, "5": 0.934, "6": 0.968}, "thermal_diffusivity_at_300_k_mm2_per_s": 0.386, "by_temperature_w_per_m_k": {"100 K": 0.427, "150 K": 0.611, "200 K": 0.75, "250 K": 0.851, "300 K": 0.923, "400 K": 1.02, "500 K": 1.07, "600 K": 1.1}, "notes_on_the_results": {"cautions": ["In cells 3 and 5, the Bragg reflections are near or over our limit for a glass, so there may be some crystalline order."]}}, "minimum_thermal_conductivity": {"method": "Cahill and Pohl's formula, for comparison, with the speeds of sound from Voigt's averages of VASP's r²SCAN+rVV10 elastic constants. For those a learned potential proposed how the ions follow a strain.", "known_error": "For about 75 oxides and nitrides, the value at 300 K was a median 1.0 times the measured one, and 0.7 to 1.6 for eight in ten. Such cells' Young's moduli average about a fifth under the measured ones, so the speeds are probably a tenth low.", "longitudinal_and_transverse_speeds_km_per_s": [6.31, 3.36], "at_300_k_w_per_m_k": 1.1, "at_high_temperature_w_per_m_k": 1.3}, "thermodynamics": {"method": "Our harmonic sums over the same r²SCAN+rVV10 modes of our DFT code, at constant volume.", "known_error": "They weren't checked against measurements. They leave out anharmonicity, expansion, the glass transition and the configurational entropy.", "heat_capacity_j_per_g_k": {"100 K": 0.162, "150 K": 0.256, "200 K": 0.333, "250 K": 0.391, "300 K": 0.435, "400 K": 0.492, "500 K": 0.525, "600 K": 0.545}, "vibrational_entropy_at_300_k_j_per_k_and_mole_of_atoms": 17.7, "zero_point_energy_mev_per_atom": 74.0}, "vibrations": {"method": "Our sums over the same harmonic r²SCAN+rVV10 modes and Allen–Feldman diffusivities of our DFT code, with the cells pooled. A participation ratio is 1 where all atoms share a mode's energy equally.", "known_error": "They weren't checked against measurements. In four cells of various glasses, VASP's wavenumbers agreed within about 5 cm⁻¹ (root mean square). So small a cell describes the lowest band poorly, and overstates a localised mode's participation ratio.", "columns": ["per cent of the modes", "their mean diffusivity in mm²/s", "per cent of the conductivity at 300 K", "their mean participation ratio at Γ", "per cent of the infrared intensity at Γ, by the Born charges of every cell"], "by_wavenumber_per_cm": {"0 to 50": [0.8, 1.49, 4.2, 0.11, 0.0], "50 to 100": [5.1, 0.628, 11.4, 0.21, 0.9], "100 to 150": [8.6, 0.487, 14.5, 0.25, 1.5], "150 to 200": [8.5, 0.435, 12.5, 0.31, 3.1], "200 to 250": [7.9, 0.382, 9.8, 0.37, 5.2], "250 to 300": [7.8, 0.344, 8.3, 0.41, 7.8], "300 to 350": [7.6, 0.33, 7.3, 0.41, 10.1], "350 to 400": [7.2, 0.329, 6.5, 0.39, 10.1], "400 to 450": [7.2, 0.311, 5.7, 0.36, 10.7], "450 to 500": [6.9, 0.306, 5.0, 0.34, 11.1], "500 to 550": [6.2, 0.308, 4.1, 0.33, 10.8], "550 to 600": [5.1, 0.306, 3.1, 0.29, 7.8], "600 to 650": [4.6, 0.299, 2.4, 0.28, 6.0], "650 to 700": [4.4, 0.285, 2.0, 0.26, 4.7], "700 to 750": [4.1, 0.255, 1.5, 0.24, 3.5], "750 to 800": [3.6, 0.22, 1.0, 0.18, 3.0], "800 to 850": [2.4, 0.196, 0.5, 0.11, 2.4], "850 to 900": [1.2, 0.131, 0.2, 0.07, 1.0], "900 to 950": [0.4, 0.069, 0.0, 0.06, 0.5]}}, "dielectric_response": {"method": "Perturbation theory in r²SCAN+rVV10 by our DFT code, on a shifted 2×2×2 mesh, with the ions' part from the harmonic modes at Γ. One soft mode can dominate that part in a cell, so these are medians over every cell.", "known_error": "These weren't themselves checked against measurements. In 356 oxide cells both constants were a median 2% above those of a method in VASP, whose static constant erred by about 25% against measured oxides. That one was 1.6 to 1.8 times too high for five of nine films with much La or Zr, and only 0.4 to 0.6 of the four highest measured constants, those of Nb₂O₅, SrTa₂O₆, LaLuO₃ and a bismuth borate.", "electronic_dielectric_constant": 5.34, "static_dielectric_constant": 21.9, "mean_born_charges_e": {"Al": 2.85, "Hf": 4.71, "N": -3.1, "O": -2.54, "Y": 3.9, "Zr": 4.79}}, "run_times": ["r²SCAN+rVV10 relaxation, perturbation theory with a field and Allen–Feldman sums in our DFT code, 6 runs (98 to 101 atoms): 398 to 622 s each on 16 vCPUs (AMD EPYC)."]}